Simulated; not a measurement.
{"formula": "Ti2RhIr", "space_group": "Cmmm", "property": "relaxed structure and formation energy", "method": {"name": "r²SCAN", "program": "dft", "known_error": "On alloys and other crystals with few anions or none in our tests, it missed measured formation enthalpies by 0.05 eV per atom and volumes by 1.5% on average. Its competing phases and elements may have used any of our builds. Put on one zero, their energies agreed within 0.13 meV per atom in nine of ten, but about one magnetic run in fifty ended in another state."}, "notes": ["A learned potential took the relaxation's first steps, and DFT finished it. No distortion of lower symmetry was looked for, except any that an order of spins or orbitals brings, so the crystal may be unstable against one.", "The values with spin–orbit coupling rest on a further run, with no atom moved. All the others leave it out.", "The hull is built from a list of measured and predicted phases of these elements, in the same method. Most of those were relaxed by a learned potential and then loosely by DFT, which in a few left the potential's cell as it was.", "In our tests the cohesive energies of 22 transition metals missed by 0.4 eV per atom on average, and a compound carries its elements' errors in proportion.", "The states at the Fermi level are averaged over about 0.1 eV.", "The formation energy is relative to ω-Ti (lower in r²SCAN than its usual form), fcc Rh and fcc Ir."], "structure": {"cell": {"a": 5.875, "b": 6.861, "c": 2.936}, "sites": [["Ti", "4e", 0.25, 0.25, 0], ["Rh", "2c", 0.5, 0, 0.5], ["Ir", "2d", 0, 0, 0.5]], "relaxed_in": "r²SCAN", "before_relaxation": {"source": "a calculated one from the Alexandria database", "space_group": "Cmmm", "cell": {"a": 5.897, "b": 6.905, "c": 2.952}, "sites": [["Ti", "4e", 0.25, 0.25, 0], ["Rh", "2c", 0.5, 0, 0.5], ["Ir", "2d", 0, 0, 0.5]]}}, "values": {"formation_energy_eV_per_atom": -0.871, "energy_above_hull_meV_per_atom": 25, "cohesive_energy_eV_per_atom": 6.35, "band_gap_eV": 0.0, "states_at_fermi_level_per_eV_per_atom": 1.06, "unenhanced_sommerfeld_coefficient_mJ_per_K2_per_mol_of_atoms": 2.5, "density_g_per_cm3": 10.97, "volume_Å3_per_atom": 14.79, "magnetic_order": "none", "formation_energy_with_spin_orbit_eV_per_atom": -0.868, "band_gap_with_spin_orbit_eV": 0.0, "states_at_fermi_level_with_spin_orbit_per_eV_per_atom": 1.06, "dimensions_of_bonding": 3, "is_polar": false, "nearest_neighbours_Å": {"Ti–Ir": 2.69, "Ti–Rh": 2.69}, "neighbours": {"Ti": "4 Ir at 2.69 Å, 4 Rh at 2.69 Å and 6 Ti (4 at 2.94 and 2 at 3.43 Å)", "Rh": "8 Ti at 2.69 Å, 2 Rh at 2.94 Å and 2 Ir at 2.94 Å [cuboctahedron]", "Ir": "8 Ti at 2.69 Å, 2 Ir at 2.94 Å and 2 Rh at 2.94 Å [cuboctahedron]"}, "lowest_mixture_of_other_formulas": [{"formula": "TiIr", "space_group": "Cmmm", "share_of_atoms": 0.5, "formation_energy_eV_per_atom": -0.957, "structure_is_from": "OQMD"}, {"formula": "TiRh", "space_group": "Cmcm", "share_of_atoms": 0.5, "formation_energy_eV_per_atom": -0.814, "structure_is_by_analogy": true}], "energy_above_that_mixture_meV_per_atom": 15}, "notes_on_the_results": {"notes": ["The crystal lies 25 meV per atom above another structure of this formula, one built by analogy with a form of Hf₂RhIr, in space group Cmcm. That structure has a formation energy of −0.895 eV per atom and 15.3 Å³ per atom, and is listed with 8 atoms in its primitive cell. On its own mesh of k-points, that structure's gap is zero in r²SCAN.", "The relaxed crystal is itself among the listed phases, one from Alexandria.", "No lower state came from starting with parallel or opposed spins."]}, "run_times": {"relaxation_and_ground_state": ["The learned potential PET-MAD, first guess at the structure, which DFT may not use (4 atoms): 15 s on 4 vCPUs (Intel Xeon).", "r²SCAN single point, 17 runs: from 7 s (4 atoms, 504 k-points, light settings) to 41 s (8 atoms, 300 k-points, spin-polarised, light settings) on 4 vCPUs (Intel Xeon), summing to 5.8 min.", "r²SCAN relaxation (4 atoms, 640 k-points, 5 steps): 32 s on 4 vCPUs (Intel Xeon).", "r²SCAN relaxation (4 atoms, 3,800 k-points, 4 steps): 23 s on 16 vCPUs (Intel Xeon).", "r²SCAN single point with band energies (4 atoms, 792 k-points, bands at 562 k-points): 28 s on 4 vCPUs (Intel Xeon).", "r²SCAN single point with density of states (4 atoms, 2,662 k-points): 28 s on 4 vCPUs (Intel Xeon).", "r²SCAN+SOC single point with density of states (4 atoms, 2,662 k-points): 20 s on 16 vCPUs (Intel Xeon).", "Together these used 41 vCPU-minutes."]}}